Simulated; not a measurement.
{"formula": "In2AlSb3", "space_group": "I-4m2", "property": "point defect", "of": {"defect": "Mg on Al's site"}, "method": {"name": "HSE06 supercell at one k-point, with the atoms held where r²SCAN+rVV10 left them after a search in PBEsol, and corrected for its size", "program": "VASP 6.6.1, with our DFT code for the band gap and the permittivities, and pydefect 0.10.1 for the correction", "known_error": "Only two deep acceptors' levels were checked, which were 0.06 and 0.13 eV deeper than measured."}, "notes": ["Charges from +1 to −1 were calculated, in a supercell of 54 atoms whose images lie 13.6 Å apart. There, at one mean-value k-point, away from Γ, VASP relaxed six defect structures with PBEsol, and then, with r²SCAN+rVV10, the best at each charge that the defect held. A relaxation stops, often at its first step in the second functional, once it is predicted to gain under 4 meV more in the first or 8 meV in the second, and that gain is counted. One that runs out of steps may have up to 50 meV left. The size correction (after Kumagai and Oba) uses a static permittivity of 14.4 to 14.7 by axis.", "Only the nearest neighbours are listed, so longer bonds may be left out.", "A shallow level's depth isn't the hybrid's own, since the model takes its mass and permittivity from the study in r²SCAN.", "The remaining notes are on the crystal's structure and ground state.", "Without spin–orbit coupling, a narrow gap in r²SCAN+rVV10 of a compound of Sb, Te, Hg or Tl can be too wide as well as too narrow.", "With spin–orbit coupling a gap in r²SCAN+rVV10 is usually too narrow, so it needn't be nearer the real one than the gap without."], "caution": "Some of these results are doubtful; see the notes after them.", "values": {"host_band_gap_eV": 0.94, "stable_charges": [0, -1], "transition_levels": [{"charges": "0/-1", "above_valence_band_eV": 0.02, "below_conduction_band_eV": 0.91, "kind": "shallow acceptor"}]}, "structure": {"cell": {"a": 4.519, "c": 19.214}, "sites": [["In", "4e", 0, 0, 0.3365], ["Al", "2a", 0, 0, 0], ["Sb", "2c", 0, 0.5, 0.25], ["Sb", "4f", 0, 0.5, 0.5762]], "relaxed_in": "r²SCAN+rVV10", "starting_structure": "a calculated one, made by putting other elements into a structure from the Materials Project or the Crystallography Open Database and relaxing it with the learned potential PET-OMat"}, "ground_state": {"method": "r²SCAN+rVV10", "program": "our DFT code", "energy_above_hull_meV_per_atom": 8, "magnetic_order": "none"}, "notes_on_the_results": {"notes": ["VASP then ran HSE06 on two of the defect's structures and on the perfect cell, with the atoms held. Those are the states that were stable in r²SCAN or might become so, and the hybrid hasn't tested any other charge. The valence-band top is the perfect cell's highest level, moved by r²SCAN's step from its k-point to the true top, and the gap of 0.9 eV is HSE06's by our DFT code. These values leave out spin–orbit coupling, which narrows the ground state's gap by 0.21 eV.", "As the Fermi level rises through the gap, the defect's charge goes from 0 to −1. (0/−1) is shallow: no deeper state of its hole was found, and a hydrogen-like model with a calculated band mass of 0.37 free-electron masses binds it by roughly 0.023 eV. No positive state was found to be stable in the gap.", "Counting from the valence-band top, the study from r²SCAN+rVV10's energies, in the same gap, has (0/−1) shallow, about 0.023 eV from the valence-band top by a hydrogen-like model.", "At a charge of −1, it has 4 Sb at 2.76 Å, where Al had 4 Sb at 2.69 Å.", "In HSE06 some of the charge is in a band at a charge of 0, so that state is left out.", "These further numbers aren't settled. A state at a charge of 0 isn't counted, since some of the charge is in a band. If it is counted, then by HSE06's own states, at 0 and −1, (0/−1) lies 0.09 eV above the valence-band top. The energy of so spread a hole depends on the cell. At its one k-point, the perfect crystal's highest filled level lies 0.16 eV below the valence-band top, and the hole gains up to 0.07 eV by exchange with itself."]}, "run_times": {"this_property": ["Our DFT code, r²SCAN single point, 2 runs (6 atoms): 7 s (75 k-points) and 12 s (243 k-points) on 4 vCPUs (AMD EPYC).", "Our DFT code, r²SCAN single point with band energies, 3 runs (6 atoms, 147 k-points): from 7 s (bands at 4 k-points) to 18 s (bands at 65 k-points) on 4 vCPUs (AMD EPYC), summing to 33 s.", "Our DFT code, HSE06 single point (6 atoms, 72 k-points): 26 s on 16 vCPUs (AMD EPYC).", "Our DFT code, r²SCAN DFPT Γ-point phonons, permittivity and Born charges with their ground state (6 atoms, 243 k-points, further k-points of its own for the field's response): 49 s on 16 vCPUs (AMD EPYC).", "pydefect, finite-size charge corrections, 6 runs: 2 to 3 s each on 4 vCPUs, summing to 15 s.", "Its runs, timed or not, include those on the perfect crystal, and the semilocal search for the defect's structures."]}}